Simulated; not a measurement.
{"formula": "RbGdTe2", "space_group": "R-3m", "property": "Mössbauer parameters", "of": {"nucleus": "155Gd"}, "method": {"name": "r²SCAN+rVV10", "program": "dft", "known_error": "In our tests its isomer shifts missed 17 measured ones by 0.02 mm/s on average, of a range of 0.7."}, "notes": ["The parameters are for atoms at rest. Velocities are for the γ ray of 86.5 keV. The coupling is eQVzz, for the ground level's tabulated quadrupole moment Q of +1270 mb (Stone, IAEA, INDC(NDS)-0833, 2021).", "The isomer shift is against a source in SmPd₃, from the density at the nucleus by a straight line that is fitted to the measured shifts of 17 sites. Thirteen of those sites are in closely related silicides, and none is in an oxide. In our tests on three metals, Vzz was 0.4 to 1.6 times the measured one.", "Spin–orbit coupling is left out, which can move the gradients at and beside Gd and Te. In our tests it moved some heavy elements' by next to nothing, and Bi's in Bi₂Se₃ by over half.", "The gradients are those of the magnetic state, whose order, uneven filling of the orbitals or slight distortion can give a site a gradient or an asymmetry that the structure's symmetry forbids.", "The remaining notes are on the crystal's structure and ground state.", "The gap in r²SCAN+rVV10 is typically 20 to 30% too narrow, by our tests.", "With spin–orbit coupling a gap in r²SCAN+rVV10 is usually too narrow, so it needn't be nearer the real one than the gap without.", "r²SCAN+rVV10 can choose the wrong magnetic order, or give one to a crystal that really has none."], "values": {"sites": {"Gd": {"isomer_shift_mm_per_s": 0.54, "quadrupole_coupling_mm_per_s": 0.38, "Vzz_1e21_V_per_m2": 0.86, "asymmetry": 0.08, "Vzz_axis": "along c"}}}, "structure": {"cell": {"a": 4.526, "c": 25.294}, "sites": [["Rb", "3a", 0, 0, 0], ["Gd", "3b", 0, 0, 0.5], ["Te", "6c", 0, 0, 0.2345]], "relaxed_in": "r²SCAN+rVV10", "starting_structure": "a calculated one from the Alexandria database"}, "ground_state": {"method": "r²SCAN+rVV10", "program": "dft", "energy_above_hull_meV_per_atom": 0, "magnetic_order": "antiferromagnetic"}, "notes_on_the_results": {"notes": ["No hyperfine field is given, since in our tests at Eu and Gd its contact part was 3 to 8 times the whole measured field."]}, "run_times": {"this_property": ["r²SCAN+rVV10 single point with electric field gradients (8 atoms, 128 k-points, spin-polarised): 23 s on 16 vCPUs (Intel Xeon)."]}}